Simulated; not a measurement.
{"material": "amorphous Ta₇₆Nb₂₄ oxide", "family": "optical oxide films and glasses", "design": {"base": "Ta", "second": "Nb", "second_percent": 24, "third": null, "third_percent": 0, "fourth": null, "fourth_percent": 0}, "nominal_atomic_percent": {"Nb": 6.86, "O": 71.43, "Ta": 21.71}, "method": "One cell of this glass, which learned potentials quenched from the melt and DFT then relaxed. One cell's values scatter about the glass's. Springs kept the hot anions from pairing. So fast a quench leaves more disorder than a real glass has, and the composition may really crystallise or unmix. VASP then calculated the cells in r²SCAN+rVV10 at one k-point, without spin. A cell counts as relaxed if no force is over 0.15 eV/Å. A learned potential proposes how the ions follow a strain or a field, and directions in which it slides are pinned. That can leave one cell's modulus a fifth too high. The moduli are Voigt's averages, an upper bound. Neighbours are counted within 1.32 times the cation's usual distance to its three nearest anions, and their means are over the cations. The mean bond length averages each kind of bond's median. The formation energy is from the elements' crystals and molecules, whose runs had their own cutoff and k-meshes, with no correction. The electrons' responses are plain r²SCAN's. The spectrum is of independent electrons on a finer mesh, with the empty bands raised by HSE06's shift. Tauc's line is fitted where α is 30,000 to 200,000 per cm, and no gap is given where it ends well below the cells' lowest transitions. The index is at 633 nm, from ε∞ in a finite field, with that spectrum's dispersion.", "check_against_measurements": {"summary": "Against measurements on dense films and bulk glasses of oxides and oxynitrides, this method's mean error, and its root-mean-square error in a change, were: density 1% low and 5% (45 cases); Young's modulus 18% low and 21% (29 cases); index 1% high and 3% (34 cases); dielectric constant κ 3% low and 37% (76 cases); Tauc gap 13% low and 23% (31 cases, and 1 with no value). Over amorphous materials of all sorts, they were 1% high and 2% for 50 bond lengths, and 1% high and 13% for 53 coordination numbers. No formation energy or thermal conductivity was compared.", "properties": {"density": {"bar": "met", "least_change_taken_as_resolved": "12%"}, "Young's modulus": {"bar": "missed, with an error in a change of 21% (23% among films), against a bar of 11% and 64% for predicting no change", "least_change_taken_as_resolved": "26%"}, "refractive index": {"bar": "missed, with an error in a change of 4.1% among films, against a bar of 3.5% and 19% for predicting no change", "least_change_taken_as_resolved": "7%"}, "dielectric constant κ": {"bar": "missed, with an error in a change of 37% (45% among films), against a bar of 15% and 90% for predicting no change", "least_change_taken_as_resolved": "57%"}, "Tauc gap": {"bar": "missed, with an error in a change of 23%, against a bar of 9% and 39% for predicting no change", "least_change_taken_as_resolved": "26%"}, "mean bond length": {"bar": "missed, with an error in a change of 2.7% among films, against a bar of 2% and 22% for predicting no change", "least_change_taken_as_resolved": "4%"}, "mean coordination number": {"bar": "missed, with an error in a change of 13% (15% among films), against a bar of 10% and 69% for predicting no change", "least_change_taken_as_resolved": "17%"}}}, "atoms_in_the_cell": {"Nb": 7, "O": 70, "Ta": 21}, "density_g_per_cm3": 6.523, "youngs_modulus_gpa": 82.332, "mean_coordination": 5.607, "mean_bond_length_angstrom": 1.956, "formation_energy_ev_per_atom": -2.974, "static_dielectric_constant": 19.716, "refractive_index": 2.107, "tauc_gap_ev": 4.372, "bulk_modulus_gpa": 63.757, "shear_modulus_gpa": 32.042, "electronic_dielectric_constant": 4.237, "hse06_gap_between_levels_at_gamma_ev": 4.291, "failures": [], "structure_from_the_learned_potential": {"cubic_cell_side_angstrom": 11.25, "positions_angstrom": {"Nb": [[0.074, 6.428, 10.57], [4.517, 3.036, 3.47], [6.719, 9.797, 5.857], [5.712, 6.37, 4.793], [2.014, 5.607, 4.378], [9.454, 9.567, 7.176], [7.324, 7.425, 1.571]], "O": [[0.695, 4.877, 3.268], [0.086, 8.332, 10.223], [3.186, 2.353, 10.876], [8.631, 9.583, 5.495], [4.427, 4.056, 1.689], [5.412, 1.059, 0.3], [2.875, 6.581, 2.802], [9.0, 7.301, 2.237], [4.678, 9.32, 0.415], [0.838, 0.756, 2.83], [5.012, 3.935, 10.044], [0.465, 7.431, 3.653], [2.348, 11.13, 7.361], [5.185, 10.534, 6.762], [4.483, 10.9, 2.677], [8.901, 3.4, 9.885], [10.26, 1.872, 7.782], [6.655, 1.83, 9.442], [2.15, 9.576, 2.918], [1.323, 4.923, 10.859], [10.89, 10.776, 6.912], [3.179, 1.91, 2.67], [5.995, 8.411, 4.935], [6.158, 2.317, 3.07], [5.094, 4.708, 4.127], [4.434, 2.2, 5.25], [8.915, 0.845, 10.087], [7.293, 5.534, 0.653], [0.621, 11.161, 9.402], [7.847, 3.15, 7.197], [8.873, 5.78, 7.27], [9.495, 0.638, 3.163], [5.207, 8.762, 9.18], [10.52, 4.211, 6.323], [2.653, 9.375, 9.54], [10.927, 10.583, 0.725], [10.411, 7.985, 6.911], [7.393, 7.861, 10.818], [8.43, 2.885, 4.53], [9.64, 5.794, 4.636], [6.861, 9.194, 1.965], [6.935, 3.211, 0.499], [7.36, 0.465, 1.77], [2.744, 3.929, 4.658], [9.71, 4.619, 1.89], [6.963, 0.196, 4.73], [9.673, 5.775, 10.767], [1.179, 2.48, 8.987], [2.289, 8.195, 0.4], [4.343, 0.098, 9.3], [1.533, 2.092, 6.394], [7.214, 5.465, 5.281], [6.964, 10.583, 10.712], [9.051, 9.385, 9.089], [9.082, 2.187, 1.056], [8.146, 0.184, 7.452], [5.501, 6.493, 6.929], [4.844, 6.553, 0.158], [7.27, 8.923, 7.504], [3.364, 6.708, 9.139], [3.15, 4.699, 7.169], [6.233, 6.728, 2.909], [0.266, 6.858, 1.26], [3.692, 6.548, 5.2], [1.164, 6.139, 5.941], [3.263, 8.423, 7.083], [0.249, 5.995, 8.67], [4.067, 2.324, 8.006], [0.377, 2.247, 0.625], [2.291, 11.048, 0.547]], "Ta": [[3.724, 6.554, 7.221], [7.782, 1.377, 3.615], [5.689, 10.58, 1.3], [3.924, 7.961, 10.463], [8.707, 4.123, 0.311], [7.521, 1.326, 11.249], [5.477, 4.725, 0.359], [3.192, 2.947, 6.457], [1.697, 7.858, 2.26], [1.51, 3.06, 10.667], [8.65, 4.307, 5.947], [10.631, 0.907, 1.664], [1.1, 9.892, 10.613], [4.728, 1.847, 9.746], [8.485, 1.748, 8.369], [2.59, 0.124, 2.324], [0.661, 0.95, 7.694], [10.714, 6.06, 6.994], [10.385, 6.019, 2.993], [7.219, 9.144, 9.53], [3.738, 10.073, 7.905]]}}, "structure_relaxed_by_dft": {"cubic_cell_side_angstrom": 11.235, "positions_angstrom": {"Nb": [[0.127, 6.425, 10.557], [4.503, 3.037, 3.461], [6.721, 9.806, 5.827], [5.729, 6.362, 4.801], [2.01, 5.632, 4.354], [9.443, 9.562, 7.161], [7.326, 7.413, 1.587]], "O": [[0.669, 4.824, 3.303], [0.07, 8.32, 10.206], [3.142, 2.306, 10.876], [8.64, 9.585, 5.47], [4.407, 4.092, 1.72], [5.394, 1.058, 0.307], [2.871, 6.482, 2.697], [8.977, 7.315, 2.332], [4.64, 9.286, 0.378], [0.835, 0.748, 2.814], [4.969, 3.911, 10.043], [0.61, 7.339, 3.738], [2.356, 11.157, 7.354], [5.193, 10.531, 6.737], [4.483, 10.846, 2.673], [8.874, 3.368, 9.942], [10.231, 1.897, 7.788], [6.637, 1.831, 9.442], [2.138, 9.534, 2.918], [1.385, 4.949, 10.879], [10.864, 10.789, 6.915], [3.185, 1.88, 2.648], [6.018, 8.413, 4.9], [6.139, 2.308, 3.025], [5.179, 4.652, 4.216], [4.436, 2.141, 5.215], [8.913, 0.833, 10.106], [7.28, 5.543, 0.643], [0.631, 11.182, 9.395], [7.822, 3.157, 7.216], [8.893, 5.76, 7.331], [9.485, 0.616, 3.164], [5.19, 8.738, 9.126], [10.522, 4.194, 6.296], [2.641, 9.366, 9.5], [10.924, 10.536, 0.731], [10.427, 7.991, 6.9], [7.39, 7.857, 10.813], [8.409, 2.917, 4.527], [9.764, 5.926, 4.768], [6.851, 9.18, 1.936], [6.901, 3.225, 0.52], [7.351, 0.429, 1.749], [2.768, 3.93, 4.611], [9.619, 4.636, 2.006], [6.977, 0.218, 4.701], [9.735, 5.718, 10.823], [1.17, 2.52, 8.952], [2.25, 8.108, 0.343], [4.348, 0.078, 9.292], [1.498, 2.099, 6.335], [7.306, 5.555, 5.279], [6.933, 10.568, 10.676], [9.048, 9.391, 9.081], [9.013, 2.203, 1.152], [8.129, 0.184, 7.455], [5.371, 6.486, 6.862], [4.817, 6.532, 0.092], [7.282, 8.903, 7.468], [3.277, 6.714, 9.043], [3.205, 4.642, 7.128], [6.177, 6.703, 2.871], [0.211, 6.871, 1.334], [3.689, 6.567, 5.065], [1.34, 6.146, 6.061], [3.207, 8.456, 7.007], [0.224, 6.001, 8.67], [4.017, 2.289, 8.0], [0.313, 2.244, 0.581], [2.318, 10.993, 0.541]], "Ta": [[3.557, 6.552, 7.11], [7.781, 1.406, 3.574], [5.662, 10.545, 1.261], [3.897, 7.932, 10.381], [8.693, 4.131, 0.375], [7.497, 1.345, 0.015], [5.456, 4.723, 0.361], [3.192, 2.906, 6.408], [1.72, 7.814, 2.231], [1.492, 3.073, 10.649], [8.645, 4.296, 5.972], [10.616, 0.885, 1.663], [1.091, 9.886, 10.594], [4.694, 1.843, 9.736], [8.47, 1.743, 8.388], [2.598, 0.092, 2.328], [0.664, 0.979, 7.675], [10.703, 6.069, 6.951], [10.388, 6.039, 3.04], [7.211, 9.126, 9.504], [3.739, 10.066, 7.878]]}}, "run_times": ["melt and quench on the learned potential PET-MAD-S 1.6 (with VASP's single points, to correct its pressure), 6 runs (98 atoms): 5,061 to 9,386 s each on 4 vCPUs (AMD EPYC, Intel Xeon).", "r²SCAN+rVV10 relaxation in VASP, 6 runs (98 atoms): 424 to 1,188 s each on 16 vCPUs (AMD EPYC, Intel Xeon).", "r²SCAN response to a field in VASP, 4 runs (98 atoms): 1,838 to 2,974 s each on 16 vCPUs (AMD EPYC, Intel Xeon).", "r²SCAN+rVV10 force constants in VASP, 4 runs (98 atoms): 583 to 805 s each on 16 vCPUs (AMD EPYC).", "r²SCAN+rVV10 elastic constants in VASP, 6 runs (98 atoms): 1,025 to 1,650 s each on 16 vCPUs (AMD EPYC, Intel Xeon).", "HSE06 levels in VASP, 4 runs (98 atoms): 252 to 309 s each on 16 vCPUs (AMD EPYC, Intel Xeon).", "r²SCAN optical spectrum in VASP, 4 runs (98 atoms): 658 to 973 s each on 16 vCPUs (AMD EPYC, Intel Xeon).", "r²SCAN response to a field in VASP (again, by damped steps, as the Born charges had missed their sum rule) (98 atoms): 5,507 s on 16 vCPUs (AMD EPYC)."]}